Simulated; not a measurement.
{"material": "amorphous Hf₂La₂O₇ on GaAs", "family": "amorphous insulators on silicon, germanium and other cubic channels", "design": {"channel": "GaAs", "host": "Hf", "guest": "La", "share": 0.5, "nitrogen": 0}, "what": "one periodic stack of amorphous Hf₂La₂O₇ and GaAs(001), with two interfaces", "formula": "Ga48Hf22La22As40O89", "method": "A stack is periodic, with two abrupt interfaces on GaAs(001), and has no native oxide, interlayer, hydrogen or fixed charge. Both of the channel's faces end in Ga. The insulator has just enough extra anions to take the electrons of the faces' cut bonds. The insulator was melted and quenched between the faces by the learned potential PET-MAD, with every mass set to 25 u, under restraints that keep the channel whole, its back bonds free of anions, the anions apart and the film unpolarised. Then r²SCAN relaxed it for up to about eight steps at one k-point, with the channel's inner planes held, and lined up the two sides by the potentials at their atoms. The insulator's edges are medians over 6 cells of the glass alone, which PET-MAD quenched and r²SCAN relaxed. They are from PBE0 with 1/ε∞ of exact exchange, in one snapshot of PET-MAD's zero-point and 300 K vibrations. The channel's edges are HSE06's at r²SCAN's lattice, with the valence edge raised as spin–orbit coupling raises r²SCAN's. The code is our DFT code, but for the channel's lattice and spin–orbit shift and the glass's ε∞, which are VASP's.", "check_against_measurements": {"summary": "This method failed its check, against internal photoemission from one group on 12 channels and photoemission from seven groups on silicon. Between channels, a change in the insulator's conduction edge over the channel's valence edge was 0.68 eV off (root mean square), where 0.5 was allowed and predicting no change gives 0.70. A change of insulator was 0.69 eV off for electrons, against 0.64, and 0.87 for holes, against 0.92. Without silica, both were about twice as far off as predicting no change. Against internal photoemission, the conduction edges of insulators other than silica lay 0.5 eV too low on silicon, on average, and 0.5 eV too high on germanium. Barriers for holes were 0.7 eV too high on average, and Al₂O₃'s and HfO₂'s on silicon 0.9 to 2.3 eV too high. Nine of the alloy channels weren't compared, SiGe among them. The channel's gap, which the barrier for electrons subtracts, is unchecked, as are the density, the permittivity and the bonds.", "properties": {}}, "caveats": ["The potential feels no long-range field, and it sets where the ions near the interface end up, and so the interface's dipole. Melting eight pairs again in r²SCAN moved their mean barriers by up to 0.7 eV, and the standard errors leave that out.", "A stack has a gap if r²SCAN gives it over 0.3 eV at its one k-point. The others are averaged in, and the mean is unsound if they are the majority.", "By our own rule, a cell is partly crystallised if its cations' strongest Bragg peak is over half a perfect crystal's. Glassy ones have 0.15 to 0.4 of it, and some lie between.", "The hybrid's gaps of these glasses can miss those of real films by about 2 eV either way. Silica's is 9.9 eV against a measured 8.9 (Afanas'ev and Stesmans, 2000)."], "against_photoemission": "This very pair wasn't compared. In the check's AlLaO₃ on GaAs, the insulator's conduction edge over the channel's valence edge is 0.48 eV above one group's measured value, and the barrier for holes is 0.13 eV below what follows from that group's gap of the insulator. This design may miss by another amount.", "this_stack": {"electron_barrier_ev": 1.426, "hole_barrier_ev": 3.105, "r2scan_gap_at_one_k_point_ev": 1.609}, "mean_of_all_stacks": {"electron_barrier_ev": 1.934, "hole_barrier_ev": 2.599, "percent_with_a_gap": 100.0}, "partly_crystallised": false, "strongest_bragg_peak_of_the_cations": 0.41, "mean_atom_of_the_channel_faces": {"bonds_to_insulator_anions": 2.062, "bonds_to_insulator_cations": 0.0, "bonds_along_the_face": 0.0, "share_with_under_four_bonds": 0.0}, "largest_force_left_ev_angstrom": 0.107, "quench_ps": 13.8, "structure_from_learned_potential": {"lattice_angstrom": [[11.336, 0.0, 0.0], [0.0, 11.336, 0.0], [0.0, 0.0, 31.901]], "sites_fractional": [["Ga", 0.0376, 0.0411, 0.4487], ["Ga", 0.2526, 0.2546, 0.4416], ["Ga", 0.9869, 0.4978, 0.4434], ["Ga", 0.2743, 0.78, 0.4459], ["Ga", 0.4885, 0.992, 0.4437], ["Ga", 0.7731, 0.2726, 0.446], ["Ga", 0.4632, 0.4662, 0.4477], ["Ga", 0.7439, 0.7549, 0.4532], ["As", 0.1258, 0.383, 0.4001], ["As", 0.3758, 0.1262, 0.3988], ["As", 0.1277, 0.8845, 0.4037], ["As", 0.3739, 0.6246, 0.4038], ["As", 0.6204, 0.3737, 0.4039], ["As", 0.8809, 0.1279, 0.4037], ["As", 0.6278, 0.8747, 0.4028], ["As", 0.8702, 0.6368, 0.4033], ["Ga", 0.0016, 0.2526, 0.3563], ["Ga", 0.2505, 0.0017, 0.3553], ["Ga", 0.9999, 0.7535, 0.3576], ["Ga", 0.251, 0.5046, 0.3558], ["Ga", 0.5024, 0.2503, 0.3558], ["Ga", 0.7517, 0.0, 0.3576], ["Ga", 0.5038, 0.749, 0.3574], ["Ga", 0.7487, 0.5044, 0.3581], ["As", 0.125, 0.125, 0.3109], ["As", 0.375, 0.375, 0.3109], ["As", 0.125, 0.625, 0.3109], ["As", 0.375, 0.875, 0.3109], ["As", 0.625, 0.125, 0.3109], ["As", 0.875, 0.375, 0.3109], ["As", 0.625, 0.625, 0.3109], ["As", 0.875, 0.875, 0.3109], ["Ga", 0.0, 0.0, 0.2665], ["Ga", 0.25, 0.25, 0.2665], ["Ga", 0.0, 0.5, 0.2665], ["Ga", 0.25, 0.75, 0.2665], ["Ga", 0.5, 0.0, 0.2665], ["Ga", 0.75, 0.25, 0.2665], ["Ga", 0.5, 0.5, 0.2665], ["Ga", 0.75, 0.75, 0.2665], ["As", 0.125, 0.375, 0.2221], ["As", 0.375, 0.125, 0.2221], ["As", 0.125, 0.875, 0.2221], ["As", 0.375, 0.625, 0.2221], ["As", 0.625, 0.375, 0.2221], ["As", 0.875, 0.125, 0.2221], ["As", 0.625, 0.875, 0.2221], ["As", 0.875, 0.625, 0.2221], ["Ga", 0.0, 0.25, 0.1777], ["Ga", 0.25, 0.0, 0.1777], ["Ga", 0.0, 0.75, 0.1777], ["Ga", 0.25, 0.5, 0.1777], ["Ga", 0.5, 0.25, 0.1777], ["Ga", 0.75, 0.0, 0.1777], ["Ga", 0.5, 0.75, 0.1777], ["Ga", 0.75, 0.5, 0.1777], ["As", 0.125, 0.125, 0.1333], ["As", 0.375, 0.375, 0.1333], ["As", 0.125, 0.625, 0.1333], ["As", 0.375, 0.875, 0.1333], ["As", 0.625, 0.125, 0.1333], ["As", 0.875, 0.375, 0.1333], ["As", 0.625, 0.625, 0.1333], ["As", 0.875, 0.875, 0.1333], ["Ga", 0.0049, 0.0019, 0.0893], ["Ga", 0.2505, 0.2482, 0.0842], ["Ga", 0.0022, 0.4935, 0.0873], ["Ga", 0.2505, 0.7486, 0.0918], ["Ga", 0.4986, 0.0064, 0.0876], ["Ga", 0.7481, 0.2516, 0.0867], ["Ga", 0.5053, 0.4894, 0.0891], ["Ga", 0.7564, 0.7461, 0.09], ["As", 0.1255, 0.3752, 0.0367], ["As", 0.3759, 0.1213, 0.0346], ["As", 0.1212, 0.8639, 0.0487], ["As", 0.3797, 0.6201, 0.0517], ["As", 0.6187, 0.3665, 0.0353], ["As", 0.8838, 0.1347, 0.0435], ["As", 0.6347, 0.8809, 0.0488], ["As", 0.8731, 0.616, 0.0446], ["Ga", 0.9942, 0.2525, 0.9899], ["Ga", 0.275, 0.939, 0.0046], ["Ga", 0.0086, 0.7274, 0.9992], ["Ga", 0.2418, 0.5345, 0.0026], ["Ga", 0.5068, 0.2383, 0.9815], ["Ga", 0.7935, 0.9703, 0.0087], ["Ga", 0.5056, 0.7483, 0.0124], ["Ga", 0.7145, 0.5338, 1.0], ["La", 0.1286, 0.1247, 0.5438], ["Hf", 0.2795, 0.4287, 0.9026], ["O", 0.0107, 0.2724, 0.5745], ["O", 0.3529, 0.0965, 0.6925], ["O", 0.3279, 0.9537, 0.8701], ["O", 0.6496, 0.0499, 0.8363], ["O", 0.5121, 0.948, 0.6467], ["O", 0.6415, 0.4647, 0.8858], ["O", 0.2284, 0.7316, 0.5825], ["O", 0.3158, 0.5342, 0.9504], ["O", 0.4928, 0.5052, 0.5026], ["O", 0.0356, 0.134, 0.952], ["O", 0.1341, 0.8024, 0.8702], ["O", 0.4823, 0.2569, 0.7457], ["O", 0.5477, 0.1202, 0.9412], ["O", 0.4924, 0.4987, 0.5795], ["O", 0.0147, 0.4671, 0.7315], ["O", 0.8795, 0.3877, 0.463], ["La", 0.9907, 0.9539, 0.9258], ["La", 0.5707, 0.0531, 0.7042], ["La", 0.3254, 0.1007, 0.9203], ["O", 0.9787, 0.7208, 0.656], ["Hf", 0.1257, 0.6345, 0.5379], ["O", 0.2364, 0.3186, 0.7434], ["Hf", 0.6344, 0.9152, 0.6027], ["O", 0.1275, 0.0878, 0.8753], ["O", 0.7501, 0.5601, 0.5655], ["O", 0.4055, 0.421, 0.8588], ["O", 0.7886, 0.5306, 0.9488], ["O", 0.7993, 0.5377, 0.6492], ["Hf", 0.8928, 0.9094, 0.5416], ["O", 0.9984, 0.0027, 0.5044], ["Hf", 0.6128, 0.3766, 0.7555], ["O", 0.9417, 0.3384, 0.6703], ["La", 0.539, 0.5723, 0.8371], ["La", 0.6176, 0.3969, 0.6243], ["Hf", 0.3802, 0.5986, 0.7264], ["O", 0.067, 0.636, 0.8088], ["O", 0.2033, 0.2909, 0.6641], ["La", 0.8059, 0.9006, 0.8193], ["O", 0.5214, 0.0134, 0.5666], ["O", 0.2754, 0.2691, 0.5704], ["O", 0.7086, 0.2447, 0.8939], ["Hf", 0.8757, 0.6468, 0.6081], ["O", 0.2221, 0.7326, 0.4984], ["O", 0.405, 0.4604, 0.6908], ["O", 0.3926, 0.7012, 0.8614], ["Hf", 0.3629, 0.2836, 0.6968], ["O", 0.2405, 0.4986, 0.5504], ["O", 0.5617, 0.5425, 0.7606], ["La", 0.0057, 0.4246, 0.8071], ["O", 0.0097, 0.941, 0.8102], ["O", 0.383, 0.888, 0.4704], ["O", 0.8421, 0.0548, 0.7663], ["O", 0.0263, 0.5458, 0.4968], ["Hf", 0.6313, 0.1411, 0.5335], ["O", 0.6843, 0.3726, 0.6969], ["Hf", 0.6518, 0.7111, 0.7439], ["O", 0.6028, 0.3287, 0.8169], ["O", 0.6164, 0.6619, 0.9821], ["La", 0.785, 0.2011, 0.8167], ["O", 0.0209, 0.2335, 0.7708], ["La", 0.3059, 0.2468, 0.8052], ["La", 0.8827, 0.1684, 0.6243], ["Hf", 0.6842, 0.0516, 0.9031], ["O", 0.4909, 0.7295, 0.7181], ["O", 0.0041, 0.5397, 0.5833], ["O", 0.6312, 0.8804, 0.8933], ["La", 0.0482, 0.6834, 0.7311], ["O", 0.0418, 0.8919, 0.7231], ["O", 0.8525, 0.04, 0.8759], ["Hf", 0.8106, 0.4098, 0.9039], ["O", 0.906, 0.5222, 0.8684], ["O", 0.2413, 0.6966, 0.7097], ["O", 0.4684, 0.9703, 0.7613], ["O", 0.7811, 0.8044, 0.6123], ["Hf", 0.0165, 0.0518, 0.7571], ["O", 0.7945, 0.3816, 0.7669], ["Hf", 0.2433, 0.6711, 0.8264], ["O", 0.2628, 0.8262, 0.7967], ["La", 0.8714, 0.3971, 0.5358], ["O", 0.9411, 0.334, 0.9415], ["O", 0.7729, 0.9892, 0.9517], ["O", 0.0239, 0.1212, 0.6969], ["La", 0.7538, 0.7559, 0.9356], ["O", 0.6353, 0.7491, 0.804], ["O", 0.2532, 0.9853, 0.5798], ["Hf", 0.075, 0.2894, 0.7109], ["O", 0.4412, 0.3223, 0.9352], ["Hf", 0.3906, 0.3928, 0.5396], ["O", 0.8106, 0.6298, 0.7309], ["O", 0.1498, 0.1536, 0.4706], ["Hf", 0.1739, 0.9522, 0.8343], ["O", 0.4249, 0.1786, 0.8607], ["O", 0.8969, 0.8523, 0.989], ["O", 0.1822, 0.5757, 0.8807], ["Hf", 0.8411, 0.4589, 0.7044], ["O", 0.5567, 0.7685, 0.5698], ["O", 0.7518, 0.2808, 0.5893], ["La", 0.3961, 0.1212, 0.6089], ["O", 0.5647, 0.0763, 0.4838], ["O", 0.8674, 0.7738, 0.8704], ["O", 0.3962, 0.8375, 0.9827], ["Hf", 0.005, 0.6678, 0.8771], ["Hf", 0.5407, 0.3035, 0.8809], ["O", 0.1623, 0.34, 0.8522], ["O", 0.7481, 0.2409, 0.5025], ["Hf", 0.598, 0.6146, 0.5405], ["La", 0.8571, 0.8881, 0.6801], ["O", 0.3283, 0.5694, 0.7862], ["O", 0.7069, 0.868, 0.7258], ["O", 0.2012, 0.0574, 0.7816], ["O", 0.207, 0.9418, 0.951], ["O", 0.204, 0.2887, 0.9291], ["La", 0.12, 0.8539, 0.6175], ["O", 0.991, 0.7661, 0.5644], ["O", 0.6468, 0.6657, 0.4853], ["O", 0.7506, 0.0138, 0.5613], ["O", 0.9209, 0.298, 0.8594], ["O", 0.4963, 0.2482, 0.6539], ["La", 0.4914, 0.9095, 0.8311], ["La", 0.2775, 0.7455, 0.929], ["La", 0.3011, 0.922, 0.7295], ["O", 0.1593, 0.6684, 0.9882], ["O", 0.3535, 0.3498, 0.4751], ["O", 0.5112, 0.2596, 0.5567], ["O", 0.7355, 0.0255, 0.6506], ["O", 0.8215, 0.8333, 0.4947], ["La", 0.369, 0.8432, 0.5428], ["Hf", 0.0565, 0.2411, 0.897], ["O", 0.989, 0.7158, 0.9368], ["La", 0.1446, 0.4017, 0.6067], ["O", 0.9919, 0.0026, 0.593]]}, "structure_after_r2scan": {"lattice_angstrom": [[11.336, 0.0, 0.0], [0.0, 11.336, 0.0], [0.0, 0.0, 31.901]], "sites_fractional": [["Ga", 0.0343, 0.0371, 0.4465], ["Ga", 0.253, 0.251, 0.4396], ["Ga", 0.9909, 0.4959, 0.4408], ["Ga", 0.2746, 0.7779, 0.4436], ["Ga", 0.4915, 0.9912, 0.442], ["Ga", 0.7732, 0.2734, 0.4421], ["Ga", 0.4607, 0.468, 0.4452], ["Ga", 0.7472, 0.7455, 0.4516], ["As", 0.1279, 0.3808, 0.3984], ["As", 0.3775, 0.1241, 0.3975], ["As", 0.1273, 0.8831, 0.4023], ["As", 0.3733, 0.6247, 0.4015], ["As", 0.6191, 0.3759, 0.4024], ["As", 0.8798, 0.1257, 0.4017], ["As", 0.6296, 0.8707, 0.4024], ["As", 0.8742, 0.6352, 0.4013], ["Ga", 0.0013, 0.2514, 0.3557], ["Ga", 0.2502, 0.0011, 0.3548], ["Ga", 0.0014, 0.7538, 0.3566], ["Ga", 0.2514, 0.5041, 0.3547], ["Ga", 0.5028, 0.2507, 0.3553], ["Ga", 0.7506, 0.9981, 0.3572], ["Ga", 0.504, 0.7492, 0.3568], ["Ga", 0.749, 0.5042, 0.3575], ["As", 0.125, 0.125, 0.3109], ["As", 0.375, 0.375, 0.3109], ["As", 0.125, 0.625, 0.3109], ["As", 0.375, 0.875, 0.3109], ["As", 0.625, 0.125, 0.3109], ["As", 0.875, 0.375, 0.3109], ["As", 0.625, 0.625, 0.3109], ["As", 0.875, 0.875, 0.3109], ["Ga", 0.0, 0.0, 0.2665], ["Ga", 0.25, 0.25, 0.2665], ["Ga", 0.0, 0.5, 0.2665], ["Ga", 0.25, 0.75, 0.2665], ["Ga", 0.5, 0.0, 0.2665], ["Ga", 0.75, 0.25, 0.2665], ["Ga", 0.5, 0.5, 0.2665], ["Ga", 0.75, 0.75, 0.2665], ["As", 0.125, 0.375, 0.2221], ["As", 0.375, 0.125, 0.2221], ["As", 0.125, 0.875, 0.2221], ["As", 0.375, 0.625, 0.2221], ["As", 0.625, 0.375, 0.2221], ["As", 0.875, 0.125, 0.2221], ["As", 0.625, 0.875, 0.2221], ["As", 0.875, 0.625, 0.2221], ["Ga", 0.0, 0.25, 0.1777], ["Ga", 0.25, 0.0, 0.1777], ["Ga", 0.0, 0.75, 0.1777], ["Ga", 0.25, 0.5, 0.1777], ["Ga", 0.5, 0.25, 0.1777], ["Ga", 0.75, 0.0, 0.1777], ["Ga", 0.5, 0.75, 0.1777], ["Ga", 0.75, 0.5, 0.1777], ["As", 0.125, 0.125, 0.1333], ["As", 0.375, 0.375, 0.1333], ["As", 0.125, 0.625, 0.1333], ["As", 0.375, 0.875, 0.1333], ["As", 0.625, 0.125, 0.1333], ["As", 0.875, 0.375, 0.1333], ["As", 0.625, 0.625, 0.1333], ["As", 0.875, 0.875, 0.1333], ["Ga", 0.004, 0.0022, 0.0893], ["Ga", 0.2479, 0.2491, 0.0835], ["Ga", 0.0003, 0.4935, 0.0868], ["Ga", 0.2484, 0.7505, 0.0924], ["Ga", 0.4968, 0.0079, 0.0873], ["Ga", 0.7466, 0.2518, 0.0861], ["Ga", 0.5042, 0.4887, 0.0888], ["Ga", 0.7544, 0.7469, 0.0902], ["As", 0.1207, 0.3752, 0.035], ["As", 0.3689, 0.1185, 0.0342], ["As", 0.1141, 0.8592, 0.0491], ["As", 0.3761, 0.6215, 0.0526], ["As", 0.6108, 0.3613, 0.0343], ["As", 0.8823, 0.1326, 0.0427], ["As", 0.6323, 0.8806, 0.0487], ["As", 0.8648, 0.613, 0.0443], ["Ga", 0.9863, 0.2498, 0.9872], ["Ga", 0.2656, 0.9368, 0.0049], ["Ga", 0.0004, 0.7202, 0.9986], ["Ga", 0.2373, 0.5396, 0.0035], ["Ga", 0.4955, 0.2304, 0.9791], ["Ga", 0.7912, 0.9673, 0.008], ["Ga", 0.4996, 0.75, 0.0126], ["Ga", 0.7027, 0.5301, 0.0], ["La", 0.125, 0.1181, 0.5402], ["Hf", 0.27, 0.4298, 0.906], ["O", 0.0057, 0.2663, 0.5701], ["O", 0.3517, 0.0771, 0.6863], ["O", 0.3133, 0.9452, 0.8717], ["O", 0.6292, 0.0454, 0.8363], ["O", 0.5136, 0.9358, 0.6398], ["O", 0.6263, 0.4565, 0.8811], ["O", 0.2338, 0.7271, 0.5797], ["O", 0.3159, 0.5336, 0.952], ["O", 0.4781, 0.5154, 0.4996], ["O", 0.0261, 0.1318, 0.9485], ["O", 0.1187, 0.7972, 0.8728], ["O", 0.5155, 0.2121, 0.7317], ["O", 0.5299, 0.106, 0.9411], ["O", 0.4933, 0.4991, 0.5751], ["O", 0.0134, 0.4537, 0.7291], ["O", 0.8847, 0.3837, 0.4585], ["La", 0.9784, 0.9509, 0.9248], ["La", 0.5705, 0.0153, 0.7036], ["La", 0.3048, 0.1018, 0.9202], ["O", 0.9796, 0.7199, 0.6527], ["Hf", 0.1272, 0.6302, 0.5359], ["O", 0.2392, 0.2899, 0.7421], ["Hf", 0.6379, 0.913, 0.5969], ["O", 0.1197, 0.0954, 0.8691], ["O", 0.7497, 0.5537, 0.5633], ["O", 0.3852, 0.4238, 0.8591], ["O", 0.7666, 0.5209, 0.9474], ["O", 0.8051, 0.5376, 0.6468], ["Hf", 0.8903, 0.9011, 0.5411], ["O", 0.993, 0.9947, 0.5015], ["Hf", 0.5934, 0.3678, 0.7466], ["O", 0.938, 0.3258, 0.6677], ["La", 0.53, 0.5693, 0.8338], ["La", 0.6157, 0.3938, 0.6181], ["Hf", 0.3935, 0.5909, 0.7281], ["O", 0.0641, 0.6205, 0.8075], ["O", 0.2006, 0.2886, 0.6639], ["La", 0.7941, 0.8954, 0.822], ["O", 0.5254, 0.013, 0.5617], ["O", 0.2705, 0.2612, 0.5652], ["O", 0.6816, 0.238, 0.8916], ["Hf", 0.8788, 0.643, 0.6045], ["O", 0.2232, 0.7269, 0.4955], ["O", 0.4304, 0.4282, 0.7105], ["O", 0.385, 0.7004, 0.8616], ["Hf", 0.3647, 0.2561, 0.6966], ["O", 0.2397, 0.4935, 0.5495], ["O", 0.5699, 0.5426, 0.7611], ["La", 0.9711, 0.424, 0.8042], ["O", 0.9976, 0.9316, 0.8104], ["O", 0.3843, 0.8855, 0.4673], ["O", 0.8307, 0.0506, 0.7669], ["O", 0.0281, 0.5419, 0.4944], ["Hf", 0.6341, 0.1449, 0.5306], ["O", 0.6767, 0.3778, 0.6898], ["Hf", 0.6604, 0.6992, 0.7424], ["O", 0.5732, 0.3248, 0.8102], ["O", 0.6063, 0.6593, 0.982], ["La", 0.7551, 0.1962, 0.8138], ["O", 0.0249, 0.2257, 0.7719], ["La", 0.2497, 0.2334, 0.8096], ["La", 0.8759, 0.1624, 0.6198], ["Hf", 0.67, 0.0474, 0.9035], ["O", 0.5084, 0.7099, 0.7101], ["O", 0.0049, 0.5341, 0.5807], ["O", 0.6277, 0.8732, 0.8913], ["La", 0.0487, 0.6713, 0.7302], ["O", 0.0401, 0.8833, 0.7238], ["O", 0.8388, 0.0418, 0.8753], ["Hf", 0.7895, 0.4038, 0.9019], ["O", 0.8853, 0.5208, 0.8672], ["O", 0.2467, 0.6815, 0.7108], ["O", 0.456, 0.938, 0.7589], ["O", 0.7909, 0.8052, 0.6015], ["Hf", 0.0047, 0.0454, 0.7585], ["O", 0.7784, 0.3673, 0.7612], ["Hf", 0.2363, 0.6598, 0.8274], ["O", 0.2462, 0.815, 0.7976], ["La", 0.8721, 0.3955, 0.5318], ["O", 0.9231, 0.3282, 0.9393], ["O", 0.763, 0.9876, 0.9515], ["O", 0.0162, 0.1109, 0.6977], ["La", 0.7454, 0.7491, 0.9361], ["O", 0.6351, 0.748, 0.8017], ["O", 0.2531, 0.9809, 0.5746], ["Hf", 0.0729, 0.2791, 0.7097], ["O", 0.426, 0.3115, 0.9325], ["Hf", 0.3875, 0.3912, 0.5364], ["O", 0.819, 0.6164, 0.731], ["O", 0.1479, 0.1487, 0.467], ["Hf", 0.1613, 0.9396, 0.8352], ["O", 0.3976, 0.1754, 0.8576], ["O", 0.8961, 0.8515, 0.9865], ["O", 0.1738, 0.5759, 0.8837], ["Hf", 0.8368, 0.4486, 0.7005], ["O", 0.5624, 0.7676, 0.562], ["O", 0.7448, 0.2703, 0.5832], ["La", 0.3962, 0.1155, 0.6046], ["O", 0.5695, 0.0811, 0.4797], ["O", 0.8667, 0.7747, 0.873], ["O", 0.3889, 0.8386, 0.983], ["Hf", 0.9956, 0.6561, 0.8801], ["Hf", 0.5165, 0.2997, 0.8743], ["O", 0.1264, 0.3492, 0.851], ["O", 0.7466, 0.2461, 0.4982], ["Hf", 0.6, 0.6105, 0.5361], ["La", 0.8664, 0.8875, 0.6765], ["O", 0.3396, 0.5753, 0.7876], ["O", 0.7164, 0.8553, 0.7214], ["O", 0.1901, 0.0415, 0.781], ["O", 0.1948, 0.94, 0.9513], ["O", 0.1839, 0.2896, 0.9265], ["La", 0.1252, 0.8492, 0.6145], ["O", 0.9988, 0.7595, 0.5607], ["O", 0.6578, 0.6396, 0.4796], ["O", 0.7545, 0.0177, 0.5577], ["O", 0.8925, 0.2936, 0.8568], ["O", 0.4589, 0.2743, 0.643], ["La", 0.4774, 0.902, 0.8313], ["La", 0.2762, 0.7487, 0.9282], ["La", 0.2818, 0.9125, 0.7295], ["O", 0.1535, 0.67, 0.986], ["O", 0.3537, 0.349, 0.4719], ["O", 0.5097, 0.2606, 0.552], ["O", 0.7348, 0.0172, 0.6466], ["O", 0.8145, 0.8236, 0.4952], ["La", 0.3709, 0.8382, 0.5396], ["Hf", 0.0343, 0.2416, 0.8937], ["O", 0.9671, 0.6875, 0.939], ["La", 0.1421, 0.389, 0.6038], ["O", 0.9921, 0.997, 0.5913]]}, "definitions": "The barrier for holes is the channel's valence edge less the insulator's, and that for electrons is the insulator's conduction edge less the channel's. By our own rule, the glass's valence edge passes over one filled level for every 20 anions, which in oxides usually puts it 0.2 to 0.7 eV under the highest, and with nitrogen can put it further. Its conduction edge passes over up to as many empty levels that are spread over fewer than ten atoms.", "run_times": ["r²SCAN and HSE06 on the channel's crystal in our DFT code (8 atoms): 46 s on 16 vCPUs (Intel Xeon).", "melt, quench and vibrations of the glass with PET-MAD, 6 runs (99 atoms): 818 to 2,254 s each on 4 vCPUs (AMD EPYC, Intel Xeon).", "r²SCAN relaxation of the glass in our DFT code, 6 runs (99 atoms): 129 to 934 s each on 16 vCPUs (AMD EPYC, Intel Xeon).", "levels of the glass in our DFT code, once with HSE06 and twice with dielectric-dependent PBE0, 6 runs (99 atoms): 466 to 1,230 s each on 16 vCPUs (AMD EPYC, Intel Xeon).", "melt and quench of the insulator on the channel with PET-MAD, 10 runs (221 atoms): 683 to 1,491 s each on 16 vCPUs (AMD EPYC, Intel Xeon).", "r²SCAN relaxation of the stack in our DFT code, 10 runs (221 atoms): 325 to 814 s each on 16 vCPUs (AMD EPYC, Intel Xeon)."]}